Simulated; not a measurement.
{"formula": "Li2SrTa2O7", "space_group": "Cmcm", "property": "spin–orbit splittings at the band edges", "method": {"name": "r²SCAN with spin–orbit coupling", "program": "dft", "known_error": "In our tests on 11 semiconductors with no atom heavier than tellurium, r²SCAN's split-off energies were typically 5% under the measured ones (in Carrier and Wei, arXiv:cond-mat/0403409), while its gaps are usually too narrow, and its spin splittings have had only one test against measurement (Sakano et al., arXiv:1205.3005)."}, "notes": ["The bands, and so the gap, were made self-consistent with spin–orbit coupling, with no atom moved.", "The crystal has an inversion, which with time reversal keeps every level twofold, so no band's spins are split.", "Coordinates of k are in the reciprocal axes of the conventional cell.", "The remaining notes are on the crystal's structure and ground state.", "The gap in r²SCAN is typically 20 to 30% too narrow, by our tests."], "values": {"r²SCAN_gap_without_the_coupling_eV": 2.87, "r²SCAN_gap_with_the_coupling_eV": 2.86, "valence_top_at": "zone-boundary point k = (1, 0, 0)", "conduction_bottom_at": "Γ", "valence_spin_splitting_meV": 0, "valence_spin_splitting_coefficient_α_eV_Å": 0, "conduction_spin_splitting_meV": 0, "conduction_spin_splitting_coefficient_α_eV_Å": 0}, "measured": ["Measured: optical gap 3.9 eV (roughly, at an unstated temperature, by diffuse reflectance, on a powder)."], "structure": {"cell": {"a": 18.1, "b": 5.586, "c": 5.576}, "sites": [["Li", "8e", 0.24, 0, 0], ["Sr", "4c", 0, 0.2449, 0.25], ["Ta", "8g", 0.1155, 0.7463, 0.25], ["O", "4c", 0, 0.7911, 0.25], ["O", "8e", 0.115, 0, 0], ["O", "8e", 0.4044, 0, 0], ["O", "8g", 0.2182, 0.7202, 0.25]], "relaxed_in": "r²SCAN", "starting_structure": "a calculated one from the Materials Project"}, "ground_state": {"method": "r²SCAN", "program": "dft", "energy_above_hull_meV_per_atom": 0, "magnetic_order": "none"}, "notes_on_the_results": {"notes": ["Without the coupling, neither edge is a threefold level that lies clear of the other bands, so no split-off energy is given."]}, "run_times": {"this_property": ["r²SCAN+SOC single point with band energies (24 atoms, 36 k-points, with a search for the band edges over many further k-points): 22 s on 16 vCPUs (AMD EPYC)."]}}